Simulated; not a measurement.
{"formula": "GaV4Se8", "space_group": "F-43m", "property": "the gap and the moments in HISS, a hybrid with two range separations", "method": {"name": "a middle-range hybrid, starting from the crystal as relaxed in r²SCAN", "program": "dft", "run_in": "HISS", "in_general": "HISS has exact exchange only at middle range (Lucero et al., 2012). Spin–orbit coupling and zero-point motion are left out. Allowing for those, in our tests it usually beat HSE06 in main-group semiconductors above 1.5 eV (tetrahedral ones mostly within 0.3), copper and silver halides, and wide-gap ionic crystals, though there it stays too narrow. Narrower gaps were too wide, and transition-metal oxides' by up to 3 eV. The DFT code gives the levels and the moments, and our own scripts find the band edges among them.", "caveats": ["The ground state's runs didn't search the filling of the open d or f shell, so a state of lower energy, perhaps with a gap, may have been missed.", "Those differ slightly, which adds to the error of any difference between the runs, and can by itself fail a check.", "The authors of HISS fitted its three parameters partly to the band gaps of a small set of solids, and this crystal may have been among them."]}, "notes": ["The DFT code calculated the crystal as relaxed in r²SCAN, with no atom moved and in its magnetic order, in HISS, which has exact exchange only at middle range, on PBE: at most 36%, where two electrons are 0.8 Å apart, and none where they meet or are far apart."], "caution": "Some of these results are doubtful; see the notes after them.", "values": {"band_gap_by_HISS_in_eV": 0, "excess_of_the_least_direct_gap_over_the_band_gap_by_HISS_in_eV": null}, "structure": {"cell": {"a": 10.202}, "sites": [["Ga", "4a", 0, 0, 0], ["V", "16e", 0.396, 0.396, 0.396], ["Se", "16e", 0.1365, 0.1365, 0.1365], ["Se", "16e", 0.6307, 0.6307, 0.6307]], "relaxed_in": "r²SCAN", "starting_structure": "a measured one from the Crystallography Open Database"}, "notes_on_the_results": {"notes": ["Band gap (HISS): none, as the valence and conduction bands overlap, by at least 0.19 eV. It is a half-metal in HISS: the minority spin has a gap of 1.28 eV, with the Fermi level about 1.1 eV above the gap's lower edge. The run keeps the crystal's symmetry, so it could miss a gap that needs orbitals or charges to order. That is from a start with a U on the d or f orbitals (but none in the result), which ends 28 meV per atom below the usual start, with no atom moved.", "Band gap (r²SCAN): none, or under 0.05 eV, as the valence and conduction bands touch or nearly do. They are at most 0.02 eV apart, and the search goes no further. The density of states at the Fermi level, averaged over about 0.1 eV, is 0.06 per eV per atom. Its spin polarisation is 75%, in favour of the minority spin. It is a half-metal: the majority spin has a gap of 1.05 eV, with the Fermi level 0.87 eV above the gap's lower edge. But the average reaches an edge of that gap, so the polarisation isn't a half-metal's 100% in the other spin, and the crystal may only be near one.", "Moments in HISS: V 1.89 (1.28 before), Se2 0.25 (0.13 before) μB, with a net moment of 7.00 μB per formula unit. This run's coarser k-mesh can itself move a metal's moments by about 0.05 μB."], "on_the_method": {"caveats": ["The run keeps the crystal's symmetry, so it could miss a gap that needs orbitals or charges to order. That is from a start with a U on the d or f orbitals (but none in the result), which ends 28 meV per atom below the usual start, with no atom moved."]}}, "run_times": {"this_calculation": ["HISS single point with band energies, 2 runs (13 atoms, 4×4×4 k-mesh, bands at 1 k-point, spin-polarised): 1.9 to 2.3 min each on 16 vCPUs (AMD EPYC).", "PBEsol+U single point, 2 runs (13 atoms, 2×2×2 k-mesh, spin-polarised): 7 to 8 s each on 4 vCPUs (AMD EPYC).", "PBEsol+U search for the lowest filling of the orbitals (13 atoms, 2×2×2 k-mesh, spin-polarised, light settings): 70 s on 4 vCPUs (AMD EPYC).", "PBEsol+U single point, 3 runs (13 atoms, 2×2×2 k-mesh, spin-polarised): 6 to 14 s each on 4 vCPUs (AMD EPYC), summing to 29 s.", "HISS single point (13 atoms, 4×4×4 k-mesh, spin-polarised): 97 s on 16 vCPUs (AMD EPYC).", "Together these used 1.7 vCPU-hours."]}}